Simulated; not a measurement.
{"material": "AlN with In on 8.33% of the cation sites, as a (0001) film at +2% biaxial strain", "series": ["AlN with 4 X on cation sites, in a cell of 48 formula units, as a film at +2% strain: the element X changes", "AlN with 4 In on cation sites, in a cell of 48 formula units, as a film: the strain changes", "AlN with n In on cation sites, in a cell of 48 formula units, as a film at +2% strain: the number n changes"], "method": "Plane-wave PAW DFT in our DFT code, with static nuclei, in a neutral periodic cell of 48 formula units, Al44In4N48. Structures were searched with the learned potential PET-MAD, which also proposed the steps, and relaxed on r²SCAN+rVV10's forces at the k-point (¼, ¼, ¼). Values in r²SCAN, PBEsol and LDA are each relaxed again in that functional, on its own lattice, and HSE06's are single points on the r²SCAN+rVV10 structures. Energies, gaps and charges are taken on four k-points that include Γ, after a search for lower electronic states, which also tries spin in the main method, and in the others if the gap is narrow. A gap is between the last filled and the first empty level there, a defect's included. The smooth cutoff is centred at 570 eV, or 510 eV in HSE06. The film is a bulk cell with no surfaces, whose plane is held at this strain from the same composition's stress-free wurtzite phase (positive is tensile). Its height is free. The cations are in one fixed quasi-random arrangement. Coordinations are Hoppe's effective ones, with their weighted bond lengths. The dopants' and vacancies' sites aren't searched again in the reversed state, so it can differ in energy. Uniform reversal is a climbing elastic band on which the columns of atoms along c are held in step. The atoms are otherwise free. A barrier is its top over the starting state. That top wasn't tested for a second unstable direction, so a lower way may lie beside it. The polarisation is half the charge that a reversal moves along c, by Berry phases. Those phases, and the images' and the reversed state's energies, are at (¼, ¼, ¼). The steepest slope is the field along c at which the band's own path would run downhill throughout. Nothing is relaxed in a field, so it only estimates the intrinsic coercive field. Real films switch by nuclei and moving walls, at lower fields. The free path holds no atoms, and its barrier depends on the cell's size. It was searched with PET-MAD, on which its way between the saddles rests. The other methods have only the saddle that is highest in the main one.", "known_errors": ["The checks against measurements give mean differences, for r²SCAN+rVV10 unless another method is named. Our marks were set beforehand. A value's is in brackets, and changes between compositions or stresses have to be within 50% of their size, with 80% going the right way.", "The polarisation, against the remanent one of AlScN, AlBN, AlYN, AlGdN, GaScN and ZnMgO films: 7% off on 15 values (mark 10%); the changes are 37% off; 6 of 6 go the right way. This met our marks.", "The steepest slope of a uniform reversal's energy against its polarisation, in stress-free cells, against alloy films' coercive fields: 4.0 times as large on 9 values (mark 50%). This missed our marks. In clamped AlScN it's 6 times. Films switch by nuclei and moving walls.", "That slope's relative changes, against those of coercive fields: the changes are 39% off; 12 of 14 go the right way. This met our marks.", "Barriers have no measured values. Other dopants weren't checked, nor the effects of vacancies.", "VASP's r²SCAN+rVV10 differs by 1% on 6 barriers (of 228 meV per formula unit on average).", "In undoped crystals, on 24 barriers (of 409 meV per formula unit on average), the differences from the RPA are 3% for r²SCAN+rVV10, 4% for r²SCAN, 8% for PBEsol, 4% for LDA and 2% for HSE06.", "The free path is searched twice, the second time harder, and the lower sound one is kept. ", "Our DFT code warns that the Berry phases' mesh is coarse, but 2×2×4 k-points changed 7 polarisations by 0.2% at most.", "Another quasi-random arrangement of the dopants changed 12 uniform barriers by 4% on average, and 19 meV per formula unit at most."], "starting_state": {"r²SCAN+rVV10": {"a_A": 3.201, "c_A": 4.975, "c_over_a": 1.554, "mean_u": 0.3869, "least_and_most_buckling_of_a_column_A": [0.45, 0.61], "volume_per_cation_site_A3": 22.08, "by_element": {"Al": {"coordination": 4.0, "bond_A": 1.914, "bader_charge_e": 2.5}, "In": {"coordination": 4.0, "bond_A": 2.127, "bader_charge_e": 1.56}, "N": {"coordination": 3.9, "bond_A": 1.922, "bader_charge_e": -2.42}}, "mean_stress_in_the_plane_GPa": 8.5}, "gap_eV": {"r²SCAN+rVV10": 3.68, "HSE06": 4.45}}, "uniform_reversal": {"by the layered hexagonal structure": {"motion": "Each buckled layer flattens, and buckles the other way.", "barrier_meV_per_formula_unit": {"r²SCAN+rVV10": 326.2, "r²SCAN": 332.9, "PBEsol": 294.2, "LDA": 300.0, "HSE06": 324.1}, "polarisation_uC_per_cm2": {"r²SCAN+rVV10": 123.3, "r²SCAN": 123.3, "PBEsol": 122.2, "LDA": 124.2}, "steepest_slope_as_a_field_there_and_back_MV_per_cm": {"r²SCAN+rVV10": [31.4, 31.3], "r²SCAN": [31.8, 31.8], "PBEsol": [28.3, 28.3], "LDA": [29.5, 29.4]}, "reversed_state's_energy_meV_per_formula_unit": {"r²SCAN+rVV10": 0.1, "r²SCAN": 0.1, "PBEsol": 0.0, "LDA": 0.0}, "r²SCAN+rVV10": {"anions'_mean_travel_against_the_cations_A": 1.125, "effective_charge_of_an_anion_over_that_travel_e": -3.02, "images": {"charge_switched_uC_per_cm2": [0.0, 8.2, 20.0, 36.8, 59.5, 88.6, 123.3, 158.1, 187.1, 209.9, 226.7, 238.5, 246.7], "energy_meV_per_formula_unit": [0.0, 18.1, 66.7, 137.8, 219.8, 293.9, 326.5, 294.0, 220.0, 137.7, 66.6, 18.1, 0.1], "largest_force_left_eV_per_A": 0.04}}, "top": {"r²SCAN+rVV10": {"a_A": 3.201, "c_A": 4.409, "c_over_a": 1.377, "mean_u": 0.5, "least_and_most_buckling_of_a_column_A": [0.0, 0.0], "volume_per_cation_site_A3": 19.56, "by_element": {"Al": {"coordination": 3.8, "bond_A": 1.869, "bader_charge_e": 2.52}, "In": {"coordination": 4.3, "bond_A": 2.087, "bader_charge_e": 1.65}, "N": {"coordination": 3.7, "bond_A": 1.878, "bader_charge_e": -2.45}}, "mean_stress_in_the_plane_GPa": -19.3}, "gap_eV": {"r²SCAN+rVV10": 3.39, "HSE06": 4.13}}}}, "lowest_free_path_found": {"search": "PET-MAD relaxed 10 paths, towards 1 reversed state. The one that was kept, by its r²SCAN+rVV10 top, began as the route by the layered hexagonal structure, taken by single columns. It has 20 high summits in PET-MAD, of which r²SCAN+rVV10 refined 1.", "barrier_meV_per_formula_unit": {"r²SCAN+rVV10": 85.6, "r²SCAN": 82.6, "PBEsol": 82.9, "LDA": 86.2, "HSE06": 82.9}, "r²SCAN+rVV10": {"barrier_eV_per_cell": 4.11, "barrier_over_the_lowest_uniform_one": 0.26, "columns_at_the_top": {"under a fifth of the way": 7, "on their way": 1, "over four fifths of the way": 16}}, "top": {"r²SCAN+rVV10": {"a_A": 3.201, "c_A": 5.026, "c_over_a": 1.57, "mean_u": 0.5414, "least_and_most_buckling_of_a_column_A": [-0.62, 0.63], "volume_per_cation_site_A3": 22.3, "by_element": {"Al": {"coordination": 3.9, "bond_A": 1.905, "bader_charge_e": 2.5}, "In": {"coordination": 3.9, "bond_A": 2.123, "bader_charge_e": 1.57}, "N": {"coordination": 3.8, "bond_A": 1.913, "bader_charge_e": -2.42}}, "mean_stress_in_the_plane_GPa": 6.6}, "gap_eV": {"r²SCAN+rVV10": 3.46, "HSE06": 4.21}}}, "changes": {"from": "AlN with In on 8.33% of the cation sites, as a (0001) film at 0% biaxial strain", "the barrier to uniform reversal by the layered hexagonal structure, in meV per formula unit": {"r²SCAN+rVV10": -146.9, "r²SCAN": -143.7, "PBEsol": -142.4, "LDA": -149.1, "HSE06": -144.5, "methods_agree_on_the_sign": "yes"}, "the barrier on the lowest free path found, in meV per formula unit": {"r²SCAN+rVV10": -7.9, "r²SCAN": -6.7, "PBEsol": -8.7, "LDA": -9.4, "HSE06": -6.7, "methods_agree_on_the_sign": "yes"}, "the polarisation that reverses by the layered hexagonal structure, in μC/cm²": {"r²SCAN+rVV10": -9.2, "r²SCAN": -8.9, "PBEsol": -9.5, "LDA": -9.7, "methods_agree_on_the_sign": "yes"}}, "r²SCAN+rVV10_structure_at_the_top_by_the_layered_hexagonal_structure": {"cell_A": [[9.603, 0.0, 0.0], [0.0, 11.089, 0.0], [0.0, 0.0, 8.817]], "fractional_positions": {"Al": "0.9990 0.0015 0.9719; 0.1649 0.2503 0.9731; 0.0010 0.1669 0.2185; 0.1632 0.4165 0.2144; 0.9952 0.0017 0.4717; 0.1618 0.2499 0.4701; 0.0000 0.1671 0.7248; 0.1602 0.4154 0.7290; 0.9982 0.5000 0.9711; 0.1637 0.7502 0.9710; 0.0027 0.6656 0.2190; 0.1629 0.9154 0.2145; 0.9948 0.5000 0.4726; 0.1607 0.7499 0.4732; 0.9999 0.6652 0.7251; 0.1619 0.9163 0.7292; 0.3316 0.9996 0.9719; 0.5014 0.2461 0.9775; 0.3307 0.1681 0.2130; 0.5007 0.4121 0.2163; 0.5050 0.2454 0.4641; 0.3297 0.1648 0.7299; 0.3310 0.5013 0.9743; 0.4994 0.7519 0.9655; 0.3294 0.6699 0.2131; 0.5002 0.9208 0.2139; 0.5028 0.7519 0.4794; 0.3297 0.6732 0.7311; 0.5024 0.9183 0.7301; 0.6691 0.9999 0.9708; 0.8341 0.2489 0.9729; 0.6693 0.1649 0.2181; 0.8373 0.4122 0.2186; 0.6726 0.0002 0.4729; 0.8343 0.2489 0.4701; 0.6709 0.1625 0.7246; 0.8375 0.4140 0.7245; 0.6701 0.4987 0.9712; 0.8360 0.7518 0.9662; 0.8362 0.9205 0.2195; 0.6747 0.4989 0.4716; 0.8369 0.7522 0.4787; 0.6697 0.6698 0.7240; 0.8357 0.9180 0.7245", "In": "0.3319 0.9992 0.4716; 0.5002 0.4133 0.7225; 0.3314 0.5019 0.4702; 0.6674 0.6689 0.2217", "N": "0.0004 0.0030 0.2179; 0.1651 0.2506 0.2167; 0.9995 0.1655 0.4727; 0.1493 0.4105 0.4693; 0.9996 0.0023 0.7258; 0.1659 0.2501 0.7265; 0.9995 0.1671 0.9706; 0.1640 0.4162 0.9745; 0.9983 0.5010 0.2181; 0.1645 0.7496 0.2169; 0.9991 0.6638 0.4752; 0.1481 0.9105 0.4703; 0.9986 0.4999 0.7256; 0.1626 0.7519 0.7273; 0.9988 0.6655 0.9690; 0.1637 0.9164 0.9734; 0.3308 0.0008 0.2091; 0.5005 0.2447 0.2166; 0.3320 0.1830 0.4697; 0.5166 0.4092 0.4580; 0.3303 0.9978 0.7344; 0.5012 0.2304 0.7246; 0.3315 0.1675 0.9733; 0.5002 0.4150 0.9811; 0.3325 0.5013 0.2095; 0.4849 0.7594 0.2174; 0.3324 0.6850 0.4745; 0.5172 0.9126 0.4753; 0.3166 0.5084 0.7351; 0.4999 0.7510 0.7276; 0.3322 0.6693 0.9700; 0.5014 0.9189 0.9684; 0.6682 0.9991 0.2174; 0.8354 0.2475 0.2217; 0.6701 0.1642 0.4683; 0.8352 0.4137 0.4715; 0.6700 0.9987 0.7263; 0.8333 0.2488 0.7213; 0.6695 0.1659 0.9744; 0.8352 0.4137 0.9716; 0.6701 0.4859 0.2170; 0.8505 0.7591 0.2235; 0.6684 0.6661 0.4840; 0.8342 0.9174 0.4737; 0.6828 0.5061 0.7253; 0.8367 0.7528 0.7213; 0.6681 0.6679 0.9613; 0.8345 0.9169 0.9703"}}, "run_times": ["one route's r²SCAN+rVV10 relaxations and elastic bands in our DFT code, with starts and steps from PET-MAD (96 atoms): 756 s on 8 vCPUs (Intel Xeon).", "a search for paths with PET-MAD, and its r²SCAN+rVV10 saddles in our DFT code, 2 runs (96 atoms): 6,990 to 7,439 s each on 8 vCPUs (Intel Xeon).", "r²SCAN+rVV10 single points in our DFT code, with a search for lower electronic states and Bader charges (96 atoms): 497 s on 8 vCPUs (Intel Xeon).", "the phases, bands and saddle relaxed again in r²SCAN, in our DFT code, with steps from PET-MAD (96 atoms): 365 s on 8 vCPUs (AMD EPYC).", "r²SCAN single points in our DFT code, with a search for lower electronic states (96 atoms): 74 s on 8 vCPUs (Intel Xeon).", "the phases, bands and saddle relaxed again in PBEsol, in our DFT code, with steps from PET-MAD (96 atoms): 481 s on 8 vCPUs (Intel Xeon).", "PBEsol single points in our DFT code, with a search for lower electronic states (96 atoms): 59 s on 8 vCPUs (Intel Xeon).", "the phases, bands and saddle relaxed again in LDA, in our DFT code, with steps from PET-MAD (96 atoms): 262 s on 8 vCPUs (AMD EPYC).", "LDA single points in our DFT code, with a search for lower electronic states (96 atoms): 33 s on 8 vCPUs (AMD EPYC).", "HSE06 single points in our DFT code, with a search for lower electronic states (96 atoms): 497 s on 16 vCPUs (Intel Xeon).", "r²SCAN+rVV10 single points in our DFT code, with a search for lower electronic states and Berry phases (96 atoms): 218 s on 8 vCPUs (Intel Xeon).", "r²SCAN single points in our DFT code, with a search for lower electronic states and Berry phases (96 atoms): 220 s on 8 vCPUs (Intel Xeon).", "PBEsol single points in our DFT code, with a search for lower electronic states and Berry phases (96 atoms): 98 s on 8 vCPUs (AMD EPYC).", "LDA single points in our DFT code, with a search for lower electronic states and Berry phases (96 atoms): 83 s on 8 vCPUs (Intel Xeon)."]}